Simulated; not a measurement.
{"material": "Hf0.5Zr0.5O2 with Be on 6.25% of the cation sites and compensating vacancies on 3.12% of the O sites, stress-free", "wanted": "its permittivity, stiffness and piezoelectric constants", "series": ["Hf0.5Zr0.5O2 with 2 X on cation sites and 2 anion vacancies, in a cell of 32 formula units, stress-free: the element X changes", "Hf0.5Zr0.5O2 with n Be on cation sites and n anion vacancies, in a cell of 32 formula units, stress-free: the number n changes", "Fluorite oxides with 2 Be on cation sites and 2 anion vacancies, in a cell of 32 formula units, stress-free: the host changes"], "method": "Plane-wave PAW DFT in our DFT code, at 0 K, in a neutral periodic cell of 32 formula units, Hf15Zr15Be2O62, with a smooth cutoff centred at 570 eV (510 in HSE06). Structures were searched with the learned potential PET-MAD, and relaxed on the forces of r²SCAN+rVV10. The cations are in one fixed quasi-random arrangement. Vacancies and guest anions are on the lowest sites that a search of each stress-free phase found. The search for the tetragonal phase leans against forms in which Hf and Zr lose their eighth bond, so such a form can lie lower. The cell's edges are relaxed and its angles held, but for the monoclinic one. Values in r²SCAN, PBEsol, LDA and HSE06 are each relaxed again in that functional, on its own lattice. Gaps are between the last filled and the first empty level on four k-points that include Γ, after a search for lower electronic states. Optical permittivities and Born charges are by perturbation theory, on k-points that our DFT code refines. The ions' harmonic response, the stiffness and the Berry phases are by finite differences on the k-point (¼, ¼, ¼), and in HSE06 on those four points.", "definitions": "Permittivities are relative and at fixed strain, stiffnesses are at fixed field, and piezoelectric constants are the proper ones. All are those of one domain, with no part from moving walls, hopping defects or a change of phase. Axes 1, 2 and 3 are x, y and z, which lie along or near each cell's a, b and c. In the polar phase a is the long axis, and c points along the polarisation as counted from the fluorite structure. The tetragonal phase has a cell like the fluorite's, and its fourfold axis is that of its largest shift, which is usually a. d33f is along c, with the plane across it clamped. A mean is a third of the trace. The effective polar frequency is that at which one vibration with all the Born charges' strength would give the ions' part of the permittivity. The shifts are means along axis 3, for a field or a strain along it, and linearity is tested only there. Coordinations are Hoppe's effective ones.", "known_errors": ["Mean errors of r²SCAN+rVV10 against measurements at room temperature, with marks that were set beforehand: monoclinic and polar fluorites' static permittivity, 17% on 4 values (mark 25%); bulk yttria-stabilised zirconia's static permittivity, 21% on 4 values (mark 20%) and 44% on 1 change with doping, which misses; doped tetragonal and cubic films' static permittivity, 41% on 6 values (mark 25%), which misses; yttria-stabilised zirconia's optical permittivity, 9% on 1 value (mark 10%).", "For HfO2 and its alloys alone, the sizes were off by these amounts: static permittivity −31 to +145% (8 values).", "For ZrO2 and its alloys alone, the sizes were off by these amounts: static permittivity −11 to +27% (6 values); optical permittivity +9% (1 value).", "Laboratories differ by up to about half on these permittivities. Stiffnesses, piezoelectric constants, strained films and uncompensated vacancies weren't checked against measurements.", "Against denser k-meshes, in one or two doped cells, the semilocal permittivities, stiffnesses and e33 moved by 0.2% at most, and the shears' e by under 2%, but the one k-point splits tetragonal HfO2's two equal principal values by up to 6%.", "In 16 polar cells VASP, along our DFT code's patterns of shifts, differed on average by 2.9% in the ions' part of ε33, 3.7% in e33 and 0.6% in C33.", "In 3 doped hafnias, the standard deviation between two or three quasi-random arrangements was 0 to 2% in the monoclinic phase's mean static permittivity, 1 to 5% in the polar one's, 18 to 39% in the tetragonal one's and 7 to 43% in e33.", "In 5 doped zirconias, the standard deviation between two or three quasi-random arrangements was 0 to 1% in the monoclinic phase's mean static permittivity, 1 to 10% in the polar one's, 2 to 7% in the tetragonal one's and 3 to 32% in e33."], "doubts": ["Some of these results are doubtful; see the notes after them."], "phases": {"polar orthorhombic (Pca2₁)": {"mean_static_permittivity": {"r²SCAN+rVV10": 23.3, "r²SCAN": 23.9, "PBEsol": 24.5, "LDA": 23.4, "HSE06": 22.9}, "static_permittivity_11_22_33": {"r²SCAN+rVV10": [19.5, 23.9, 26.6], "r²SCAN": [19.9, 24.8, 27.1], "PBEsol": [20.6, 25.5, 27.3], "LDA": [19.6, 24.0, 26.5], "HSE06": [19.4, 23.7, 25.7]}, "mean_optical_permittivity": {"r²SCAN+rVV10": 4.71, "r²SCAN": 4.69, "PBEsol": 5.12, "LDA": 5.12, "HSE06": 4.38}, "e33_C_per_m2": {"r²SCAN+rVV10": -0.59, "r²SCAN": -0.58, "PBEsol": -0.58, "LDA": -0.58, "HSE06": -0.56}, "e31_C_per_m2": {"r²SCAN+rVV10": -0.83, "r²SCAN": -1.16, "PBEsol": -0.81, "LDA": -0.35, "HSE06": -1.18}, "e32_C_per_m2": {"r²SCAN+rVV10": -1.01, "r²SCAN": -1.0, "PBEsol": -0.93, "LDA": -0.86, "HSE06": -0.94}, "e15_C_per_m2": {"r²SCAN+rVV10": 0.03, "r²SCAN": -0.05, "PBEsol": 0.02, "LDA": 0.12, "HSE06": -0.07}, "e24_C_per_m2": {"r²SCAN+rVV10": 0.77, "r²SCAN": 0.73, "PBEsol": 0.79, "LDA": 0.86, "HSE06": 0.64}, "d33_pm_per_V": {"r²SCAN+rVV10": -0.4, "r²SCAN": -0.2, "PBEsol": -0.5, "LDA": -0.8, "HSE06": -0.2}, "d31_pm_per_V": {"r²SCAN+rVV10": -1.5, "r²SCAN": -2.8, "PBEsol": -1.5, "LDA": 0.3, "HSE06": -3.0}, "d32_pm_per_V": {"r²SCAN+rVV10": -2.0, "r²SCAN": -1.7, "PBEsol": -1.9, "LDA": -2.1, "HSE06": -1.5}, "d15_pm_per_V": {"r²SCAN+rVV10": 0.4, "r²SCAN": -0.8, "PBEsol": 0.3, "LDA": 1.7, "HSE06": -1.2}, "d24_pm_per_V": {"r²SCAN+rVV10": 10.7, "r²SCAN": 10.2, "PBEsol": 11.7, "LDA": 12.2, "HSE06": 8.7}, "d33f_pm_per_V": {"r²SCAN+rVV10": -1.52, "r²SCAN": -1.51, "PBEsol": -1.56, "LDA": -1.48, "HSE06": -1.45}, "C11_C22_C33_GPa": {"r²SCAN+rVV10": [332, 380, 397], "r²SCAN": [315, 375, 392], "PBEsol": [320, 363, 380], "LDA": [348, 384, 401], "HSE06": [314, 383, 397]}, "C23_C13_C12_GPa": {"r²SCAN+rVV10": [132, 111, 131], "r²SCAN": [129, 104, 123], "PBEsol": [128, 110, 127], "LDA": [139, 123, 142], "HSE06": [129, 101, 122]}, "C44_C55_C66_GPa": {"r²SCAN+rVV10": [73, 68, 94], "r²SCAN": [73, 63, 90], "PBEsol": [69, 64, 89], "LDA": [72, 71, 95], "HSE06": [76, 62, 91]}, "Hill_bulk_and_shear_moduli_GPa": {"r²SCAN+rVV10": [205, 93], "r²SCAN": [198, 90], "PBEsol": [198, 88], "LDA": [215, 93], "HSE06": [198, 92]}, "gap_eV": {"r²SCAN+rVV10": 4.41, "r²SCAN": 4.44, "PBEsol": 3.93, "LDA": 3.91, "HSE06": 5.61}, "lattice_constants_A": {"r²SCAN+rVV10": [5.239, 5.037, 5.081], "r²SCAN": [5.257, 5.048, 5.093], "PBEsol": [5.23, 5.032, 5.075], "LDA": [5.182, 4.995, 5.035], "HSE06": [5.248, 5.043, 5.087]}, "what_explains_them_in_r²SCAN+rVV10": {"volume_per_cation_site_A3": 33.52, "density_g_per_cm3": 7.827, "by_element": {"Be": {"coordination": 3.4, "bond_A": 1.609, "bader_charge_e": 1.76, "mean_born_charge_e": 2.01, "shift_against_O_pm_per_MV_per_cm": 0.52, "shift_against_O_pm_per_percent_of_strain": -0.48}, "Hf": {"coordination": 6.5, "bond_A": 2.118, "bader_charge_e": 2.72, "mean_born_charge_e": 5.17, "shift_against_O_pm_per_MV_per_cm": 0.95, "shift_against_O_pm_per_percent_of_strain": -0.6}, "Zr": {"coordination": 6.5, "bond_A": 2.141, "bader_charge_e": 2.69, "mean_born_charge_e": 5.27, "shift_against_O_pm_per_MV_per_cm": 0.95, "shift_against_O_pm_per_percent_of_strain": -0.46}, "O": {"coordination": 3.1, "bond_A": 2.077, "bader_charge_e": -1.37, "mean_born_charge_e": -2.59}}, "largest_shear_stress_that_the_held_shape_leaves_GPa": 1.7, "anions'_mean_polar_shift_A": 0.196, "vacancies'_and_guest_anions'_sites": [{"what": "anion vacancy", "bonded_sites": ["Be", "Hf", "Zr"], "nearest_dopant_A": 2.2, "nearest_vacancy_A": 3.0}, {"what": "anion vacancy", "bonded_sites": ["Be", "Hf", "Zr"], "nearest_dopant_A": 2.0, "nearest_vacancy_A": 3.0}], "effective_polar_frequency_per_cm": 298, "ions'_part_of_the_permittivity_33": {"linear": 21.9, "between fields of ±1 MV/cm": 22.0}, "with_the_ions_clamped": {"e33_C_per_m2": 0.49, "C33_GPa": 447}, "ions'_part_of_e33_C_per_m2": {"linear": -1.08, "between strains of ±0.5%": -1.08}}}, "tetragonal (P4₂/nmc)": {"mean_static_permittivity": {"r²SCAN+rVV10": 36.9, "r²SCAN": 24.9, "PBEsol": 39.3, "LDA": 36.0, "HSE06": 23.5}, "static_permittivity's_principal_values": {"r²SCAN+rVV10": [19.2, 43.7, 47.7], "r²SCAN": [18.2, 26.2, 30.2], "PBEsol": [20.9, 46.7, 50.4], "LDA": [21.9, 35.7, 50.4], "HSE06": [17.8, 24.5, 28.2]}, "mean_optical_permittivity": {"r²SCAN+rVV10": 4.77, "r²SCAN": 4.67, "PBEsol": 5.18, "LDA": 5.2, "HSE06": 4.38}, "Hill_bulk_and_shear_moduli_GPa": {"r²SCAN+rVV10": [144, 35]}, "gap_eV": {"r²SCAN+rVV10": 4.59, "r²SCAN": 4.43, "PBEsol": 4.07, "LDA": 4.01, "HSE06": 5.61}, "lattice_constants_A": {"r²SCAN+rVV10": [5.156, 5.062, 5.049], "r²SCAN": [5.206, 5.085, 5.079], "PBEsol": [5.141, 5.055, 5.045], "LDA": [5.079, 5.014, 5.009], "HSE06": [5.195, 5.08, 5.074]}, "share_of_Hf_and_Zr_with_eight_bonds_of_those_that_vacancies_allow": {"r²SCAN+rVV10": 0.84, "r²SCAN": 0.4, "PBEsol": 0.89, "LDA": 0.93, "HSE06": 0.4}, "what_explains_them_in_r²SCAN+rVV10": {"volume_per_cation_site_A3": 32.94, "density_g_per_cm3": 7.964, "by_element": {"Be": {"coordination": 4.0, "bond_A": 1.681, "bader_charge_e": 1.77, "mean_born_charge_e": 2.01, "shift_against_O_pm_per_MV_per_cm": 0.61}, "Hf": {"coordination": 6.4, "bond_A": 2.126, "bader_charge_e": 2.73, "mean_born_charge_e": 5.19, "shift_against_O_pm_per_MV_per_cm": 1.99}, "Zr": {"coordination": 6.7, "bond_A": 2.145, "bader_charge_e": 2.69, "mean_born_charge_e": 5.31, "shift_against_O_pm_per_MV_per_cm": 1.74}, "O": {"coordination": 3.1, "bond_A": 2.085, "bader_charge_e": -1.37, "mean_born_charge_e": -2.61}}, "largest_shear_stress_that_the_held_shape_leaves_GPa": 1.4, "anions'_mean_tetragonal_shift_along_a_b_c_A": [0.26, 0.0, 0.07], "vacancies'_and_guest_anions'_sites": [{"what": "anion vacancy", "bonded_sites": ["Be", "Hf", "Zr", "Zr"], "nearest_dopant_A": 2.1, "nearest_vacancy_A": 5.7}, {"what": "anion vacancy", "bonded_sites": ["Be", "Hf", "Hf", "Zr"], "nearest_dopant_A": 2.1, "nearest_vacancy_A": 5.7}], "effective_polar_frequency_per_cm": 228, "ions'_part_of_the_permittivity_33": {"linear": 42.5, "between fields of ±1 MV/cm": 43.8}}}, "monoclinic (P2₁/c)": {"mean_static_permittivity": {"r²SCAN+rVV10": 17.0, "r²SCAN": 17.4, "PBEsol": 17.9, "LDA": 17.0, "HSE06": 16.8}, "static_permittivity's_principal_values": {"r²SCAN+rVV10": [14.6, 17.6, 18.8], "r²SCAN": [15.0, 18.0, 19.2], "PBEsol": [15.4, 18.5, 19.9], "LDA": [14.6, 17.6, 18.9], "HSE06": [14.7, 17.2, 18.5]}, "mean_optical_permittivity": {"r²SCAN+rVV10": 4.55, "r²SCAN": 4.52, "PBEsol": 4.93, "LDA": 4.94, "HSE06": 4.23}, "Hill_bulk_and_shear_moduli_GPa": {"r²SCAN+rVV10": [193, 88]}, "gap_eV": {"r²SCAN+rVV10": 4.2, "r²SCAN": 4.26, "PBEsol": 3.75, "LDA": 3.71, "HSE06": 5.42}, "lattice_constants_A": {"r²SCAN+rVV10": [5.312, 5.13, 5.159], "r²SCAN": [5.331, 5.145, 5.167], "PBEsol": [5.305, 5.125, 5.157], "LDA": [5.256, 5.082, 5.12], "HSE06": [5.325, 5.147, 5.155]}, "what_explains_them_in_r²SCAN+rVV10": {"angles_deg": [90.0, 90.0, 99.6], "volume_per_cation_site_A3": 34.65, "density_g_per_cm3": 7.57, "by_element": {"Be": {"coordination": 3.0, "bond_A": 1.56, "bader_charge_e": 1.76, "mean_born_charge_e": 2.0, "shift_against_O_pm_per_MV_per_cm": 0.33}, "Hf": {"coordination": 6.6, "bond_A": 2.123, "bader_charge_e": 2.72, "mean_born_charge_e": 5.09, "shift_against_O_pm_per_MV_per_cm": 0.5}, "Zr": {"coordination": 6.5, "bond_A": 2.131, "bader_charge_e": 2.68, "mean_born_charge_e": 5.18, "shift_against_O_pm_per_MV_per_cm": 0.51}, "O": {"coordination": 3.1, "bond_A": 2.074, "bader_charge_e": -1.36, "mean_born_charge_e": -2.55}}, "largest_shear_stress_that_the_held_shape_leaves_GPa": 0.5, "vacancies'_and_guest_anions'_sites": [{"what": "anion vacancy", "bonded_sites": ["Be", "Hf", "Zr"], "nearest_dopant_A": 2.1, "nearest_vacancy_A": 2.8}, {"what": "anion vacancy", "bonded_sites": ["Be", "Hf", "Zr"], "nearest_dopant_A": 2.0, "nearest_vacancy_A": 2.8}], "effective_polar_frequency_per_cm": 357, "ions'_part_of_the_permittivity_33": {"linear": 13.0, "between fields of ±1 MV/cm": 13.0}}}}, "changes": {"from": "Hf0.5Zr0.5O2, stress-free", "the polar phase's mean static permittivity": {"r²SCAN+rVV10": 0.4, "r²SCAN": 0.3, "PBEsol": 0.3, "LDA": 0.7, "HSE06": 0.2, "methods_agree_on_the_sign": "too close to tell"}, "the polar phase's e33, in C/m²": {"r²SCAN+rVV10": 0.93, "r²SCAN": 0.79, "PBEsol": 0.86, "LDA": 1.03, "HSE06": 0.79, "methods_agree_on_the_sign": "yes"}, "the polar phase's d33 with its plane clamped, in pm/V": {"r²SCAN+rVV10": 2.36, "r²SCAN": 1.97, "PBEsol": 2.26, "LDA": 2.68, "HSE06": 1.87, "methods_agree_on_the_sign": "yes"}, "the tetragonal phase's mean static permittivity": {"r²SCAN+rVV10": -23.3, "r²SCAN": -52.4, "PBEsol": -24.1, "LDA": -10.2, "HSE06": -39.4, "methods_agree_on_the_sign": "yes"}, "the monoclinic phase's mean static permittivity": {"r²SCAN+rVV10": -1.5, "r²SCAN": -1.4, "PBEsol": -1.5, "LDA": -1.5, "HSE06": -1.3, "methods_agree_on_the_sign": "yes"}}, "r²SCAN+rVV10_structure_of_the_polar_phase": {"cell_A": [[10.478, 0.0, 0.0], [0.0, 10.075, 0.0], [0.0, 0.0, 10.161]], "fractional_positions": {"Be": "0.9016 0.9566 0.0152; 0.6985 0.5530 0.6691", "Hf": "0.9884 0.9918 0.5053; 0.0216 0.7566 0.2507; 0.9854 0.4987 0.5087; 0.0289 0.2775 0.7445; 0.7414 0.7583 0.4929; 0.7419 0.2678 0.5194; 0.5157 0.7515 0.7506; 0.5265 0.7538 0.2437; 0.4951 0.4854 0.0046; 0.4813 0.4887 0.4975; 0.5245 0.2625 0.7561; 0.2693 0.9843 0.2549; 0.2397 0.7582 0.0035; 0.2343 0.7608 0.5080; 0.2559 0.2539 0.9911", "Zr": "0.0197 0.7705 0.7646; 0.9859 0.4840 0.0033; 0.0133 0.2601 0.2695; 0.7488 0.9876 0.7383; 0.7666 0.9936 0.2478; 0.7536 0.7295 0.9764; 0.7696 0.4878 0.2609; 0.7454 0.2572 0.0038; 0.4973 0.9851 0.0039; 0.4851 0.9903 0.5024; 0.5229 0.2561 0.2569; 0.2659 0.9888 0.7641; 0.2723 0.4991 0.7521; 0.2618 0.4972 0.2424; 0.2421 0.2536 0.4988", "O": "0.8685 0.9012 0.8750; 0.8837 0.8556 0.6252; 0.8676 0.8591 0.3723; 0.8958 0.8408 0.1152; 0.9295 0.6356 0.8767; 0.8140 0.5901 0.5699; 0.9338 0.5948 0.3343; 0.8218 0.5789 0.0860; 0.9002 0.3166 0.8908; 0.8958 0.3575 0.6251; 0.8682 0.3548 0.3851; 0.8890 0.3517 0.1379; 0.8345 0.1013 0.5947; 0.9353 0.0900 0.3320; 0.8473 0.0869 0.0733; 0.6144 0.8827 0.8691; 0.6322 0.8845 0.6164; 0.6161 0.8911 0.3701; 0.6498 0.8839 0.1177; 0.6881 0.6495 0.7993; 0.5787 0.6461 0.5768; 0.6843 0.6560 0.3246; 0.5815 0.6530 0.0656; 0.6154 0.3732 0.8935; 0.6380 0.4043 0.6372; 0.6193 0.3886 0.3871; 0.6401 0.3892 0.1361; 0.6899 0.1478 0.8355; 0.5839 0.1506 0.5908; 0.6895 0.1545 0.3395; 0.5859 0.1431 0.0923; 0.3724 0.8522 0.8803; 0.3852 0.8551 0.6306; 0.3680 0.8527 0.3801; 0.3970 0.8563 0.1278; 0.4407 0.5868 0.8265; 0.3263 0.5958 0.5756; 0.4359 0.5883 0.3161; 0.3283 0.5874 0.0705; 0.3715 0.3575 0.8712; 0.3922 0.3527 0.6231; 0.3643 0.3593 0.3713; 0.3941 0.3490 0.1217; 0.4289 0.1007 0.8382; 0.3246 0.0921 0.5820; 0.4321 0.0932 0.3318; 0.3134 0.0865 0.0778; 0.1265 0.8913 0.8843; 0.1356 0.9005 0.6311; 0.1166 0.8901 0.3834; 0.1527 0.8704 0.1417; 0.1867 0.6605 0.8283; 0.0713 0.6587 0.5905; 0.1861 0.6529 0.3408; 0.0914 0.6225 0.1043; 0.1280 0.4067 0.8717; 0.1435 0.3951 0.6242; 0.1145 0.3952 0.3773; 0.1366 0.3454 0.1202; 0.1642 0.1531 0.8377; 0.0761 0.1574 0.5769; 0.1813 0.1512 0.3234"}}, "notes_on_the_results": {"doubts": ["In r²SCAN and HSE06 the tetragonal cell has distorted with the cell's own period, and only 40% of the Hf and Zr that could have eight bonds keep them. That can halve its permittivity. The other methods are in a less distorted form.", "The methods disagree widely on the tetragonal phase's mean static permittivity: from 23.5 to 39.3."]}, "run_times": ["one phase's search with PET-MAD, and its r²SCAN+rVV10 relaxations in our DFT code, 6 runs (94 atoms): 677 to 3,379 s each on 8 vCPUs (AMD EPYC).", "r²SCAN+rVV10 relaxations and responses to fields and strains, for 3 phases, in our DFT code (94 atoms): 4,407 s on 16 vCPUs (Intel Xeon).", "the phases relaxed again in r²SCAN, in our DFT code, with steps from PET-MAD (94 atoms): 184 s on 8 vCPUs (AMD EPYC).", "r²SCAN relaxations and responses to fields and strains, for 3 phases, in our DFT code (94 atoms): 2,127 s on 16 vCPUs (AMD EPYC).", "the phases relaxed again in PBEsol, in our DFT code, with steps from PET-MAD (94 atoms): 89 s on 8 vCPUs (AMD EPYC).", "PBEsol relaxations and responses to fields and strains, for 3 phases, in our DFT code (94 atoms): 1,583 s on 16 vCPUs (AMD EPYC).", "the phases relaxed again in LDA, in our DFT code, with steps from PET-MAD (94 atoms): 138 s on 8 vCPUs (AMD EPYC).", "LDA relaxations and responses to fields and strains, for 3 phases, in our DFT code (94 atoms): 1,363 s on 16 vCPUs (Intel Xeon).", "HSE06 relaxations and responses to fields and strains, for 3 phases, in our DFT code (94 atoms): 463 s on one H200."]}